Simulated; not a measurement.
{"formula": "YbC2", "space_group": "I4/mmm", "property": "electric field gradients and quadrupole couplings", "method": {"name": "r²SCAN", "program": "dft", "known_error": "In our tests on 74 crystals, none a known magnet or with a U, 83 quadrupole couplings lay typically 10% from the measured ones, but small ones can be far off, and in four salts with nearly degenerate d orbitals Fe's Mössbauer splittings were mostly 1.6 to 3 times too large."}, "notes": ["The gradients are for atoms at rest. Vzz is the tensor's principal value of largest size.", "Spin–orbit coupling is left out, which can move the gradients at and beside Yb. In our tests it moved some heavy elements' by next to nothing, and Bi's in Bi₂Se₃ by over half.", "The gradients are those of the magnetic state, whose order, uneven filling of the orbitals or slight distortion can give a site a gradient or an asymmetry that the structure's symmetry forbids. Where it makes a site's atoms differ, the largest is given.", "The remaining notes are on the crystal's structure and ground state.", "r²SCAN binds trivalent Yb too weakly, by about 0.6 eV for each Yb atom beyond its usual error, and divalent YbCl₂ by 0.4, in our tests against measurement. It also puts Yb's filled 4f levels too high, which narrows the gap of a compound of divalent Yb or closes it."], "caution": "The crystal's structure or ground state is in some doubt; see the notes after the results.", "values": {"sites": {"Yb": {"Vzz_1e21_V_per_m2": null}, "C": {"Vzz_1e21_V_per_m2": -6.51, "asymmetry": 0.0, "Vzz_axis": "along c (towards a neighbouring C)"}}}, "structure": {"cell": {"a": 3.682, "c": 6.177}, "sites": [["Yb", "2a", 0, 0, 0], ["C", "4e", 0, 0, 0.397]], "relaxed_in": "r²SCAN", "starting_structure": "a calculated one from the Materials Project"}, "ground_state": {"method": "r²SCAN", "program": "dft", "energy_above_hull_meV_per_atom": 3, "magnetic_order": "ferromagnetic", "kind_of_order_is_decided_in_this_method": false}, "notes_on_the_results": {"notes": ["In 10²¹ V/m², Vzz comes out as −12.6 (asymmetry 0.00) at Yb. That isn't given as a value, since the f shell may be partly filled, and this calculation can't be relied on for which of its orbitals are filled.", "By Löwdin's projections, C's p orbital along the axis of Vzz holds 1.25 electrons, and the two across it 0.91 each on average. These counts move charge from anions to cations, so they compare only between sites with like neighbours, and to about 0.03 electron. In our tests such counts followed large changes of a gradient, but not always those of about 10%.", "The remaining notes are on the crystal's structure and ground state.", "The magnetic order is undecided, since the lowest states are too close to rank with confidence. DFT often gives a metal weak moments that the real one lacks, so this one's may not be real.", "Spin–orbit coupling takes the ground state's density of states at the Fermi level from 1.06 to 1.80 per eV per atom. So large a change may come from a sharp peak, and is then unreliable.", "Spin–orbit coupling takes the ground state's largest spin moment from 0.28 to 0.17 μB."]}, "run_times": {"this_property": ["r²SCAN single point with electric field gradients, 2 runs (3 atoms, spin-polarised): 21 s (22×22×22 k-mesh) and 39 s (30×30×30 k-mesh) on 16 vCPUs (AMD EPYC).", "r²SCAN single point (3 atoms, 5,488 k-points, spin-polarised): 52 s on 4 vCPUs (AMD EPYC).", "Together these used 19 vCPU-minutes."]}}